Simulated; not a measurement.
{"formula": "Ir3Si", "space_group": "I4/mcm", "property": "barrier to an atom's migration", "of": {"atom": "Ir", "mechanism": "interstitial", "path": "the easiest"}, "method": {"name": "a search for hops in the learned potential PET-MAD, which gave no path to be calculated in r²SCAN", "program": "UPET 0.3.1 and ASE 3.30", "known_error": "For self-interstitials in our tests, plain r²SCAN was within 0.06 eV of the measured barrier in four pure metals, and 0.8 eV above it in platinum."}, "notes": ["The search ran in the learned potential PET-MAD, in a supercell of 64 atoms that repeats every 10.5 Å, with the crystal's lattice held. The interstitial and its saddles were then relaxed again in a cell of 320 atoms (16.0 Å), whose energies are given.", "Within one search, any second potential only recalculates the energies, with no atom moved, and its figures aren't given here.", "The values leave out spin–orbit coupling."], "values": {"barrier_eV": null}, "structure": {"cell": {"a": 5.244, "c": 7.978}, "sites": [["Ir", "4a", 0, 0, 0.25], ["Ir", "8h", 0.184, 0.684, 0], ["Si", "4b", 0, 0.5, 0.25]], "relaxed_in": "r²SCAN", "starting_structure": "a calculated one from the Materials Project"}, "ground_state": {"method": "r²SCAN", "program": "dft", "energy_above_hull_meV_per_atom": 29, "magnetic_order": "none"}, "notes_on_the_results": {"notes": ["No barrier is given, since in the learned potential PET-MAD the extra Ir takes a site of Si and pushes that atom out, which would then move on in its place.", "The interstitial can rest in several forms. The lowest turned up only along one of the paths, and is at (0.00, 0.50, 0.25), with 1 Si at 2.32 Å and 8 Ir at 2.50 to 2.90 Å (1 atom of Si has moved 2.3 Å). Form A, which is 0.33 eV lower, is at (0.27, 0.23, 0.28), with 2 Si at 2.28 to 2.39 Å and 5 Ir at 2.40 to 2.81 Å. Form B, which is 0.36 eV lower, is a pair of Ir atoms 2.26 Å apart that share one Ir1 site. Those heights are against the first, which is the lowest in the cell of 64 atoms, but not in a larger one.", "Energies are counted from the interstitial's lowest form. The interstitial's lowest hops are one from form B to form A, in which 2 atoms move together, by 1.17 and 0.80 Å, with its saddle at 0.08 eV; one from form B to form A, in which 3 atoms move together, by 2.16, 1.87 and 1.09 Å, at 0.27 eV in the smaller cell; one from form B to form B, in which 4 atoms move together, by 2.18, 2.16, 1.17 and 1.09 Å, at 0.27 eV in the smaller cell; one from form B to form B, in which 4 atoms move together, by 2.20, 2.16, 1.17 and 1.09 Å, at 0.28 eV in the smaller cell; one from form B to form A, in which 3 atoms move together, by 2.81, 2.81 and 1.09 Å, at 1.14 eV (1.44 in the smaller cell). A saddle that is given only for the smaller cell couldn't be followed into the larger. Of 32 candidate hops, 12 were followed to a saddle, and 2 of those proved to be several hops in a row.", "As the potential relaxes them, without DFT, the hops that it followed to a saddle cross the crystal along ⟨110⟩ at 0.08 eV, which fails a check and may be far off. That figure doesn't count as a value. As the potential relaxes it, a form of the interstitial has equivalent places 0.5 Å apart, which the search counts as one. No saddle was sought for the step between them, so if the path needs that step, the barrier may be higher. Every barrier, place, length and energy here, but the perfect crystal's, comes from structures that the learned potential relaxed and DFT didn't."]}, "run_times": {"this_property": ["The learned potential PET-MAD, relaxations and nudged elastic bands for an interstitial's hops, then single points of the smaller cell in PET-OMat (65 atoms, at least 12 paths, minima and saddles relaxed again with 321 atoms): 1.7 h on 16 vCPUs (AMD EPYC)."]}}